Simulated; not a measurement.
{"formula": "C15H11ClN4", "space_group": "P-1", "property": "orbital make-up of the electronic states", "method": {"name": "r²SCAN+rVV10, with Löwdin's projections of the states", "program": "our DFT code", "known_error": "In our tests on 61 crystals, our DFT code and VASP agreed within 0.05 eV on a centre and 1 point on a share nine times in ten, but another choice of orbitals often changes a share by 10 to 60% of itself, and typically moves a centre by 0.1 eV, or by 0.3 for an early metal's d and 0.7 for a metal's p."}, "notes": ["Our DFT code projects the states on free atoms' orbitals, made orthogonal by Löwdin's method, and our own script averages over energy, so counts and shares are approximate.", "A shell's centre is the mean energy of the middle 80% of its filled states, over all its element's atoms, and its marks are the means around their 10% and 90% points. Its count includes its share of the bonds, so a formally empty shell has one too.", "Energies are from the valence-band top, and states are counted down to −12 eV. A shell may have gaps between its marks, so its centre is a mean and needn't be a level. Weight in a distant band can pull a mark far out, and the centre too.", "The shares of the highest filled and the lowest empty state are means over any states that are degenerate with them. Those within 0.3 eV can differ, since a flatter band nearby can outweigh that state.", "The rest of the states lies in shells that aren't named, such as most elements' outer s, or in no orbital, as between the atoms.", "The remaining notes are on the crystal's structure and ground state.", "In a crystal of molecules, the gap in r²SCAN+rVV10 was typically 35 to 45% narrower than by G₀W₀ in our tests."], "caution": "Some of these results are doubtful; see the notes after them.", "values": {"filled_shells": {"C 2p": {"electrons_per_atom": 2.7, "centre_eV": -5.35, "lower_mark_eV": -9.6, "upper_mark_eV": -1.4}, "H 1s": {"electrons_per_atom": 0.7, "centre_eV": -6.42, "lower_mark_eV": -10.1, "upper_mark_eV": -3.6}, "N 2p": {"electrons_per_atom": 3.3, "centre_eV": -4.78, "lower_mark_eV": -9.7, "upper_mark_eV": -1.0}, "Cl 3p": {"electrons_per_atom": 5.0, "centre_eV": -3.86, "lower_mark_eV": -7.1, "upper_mark_eV": -1.8}}, "shares_within_0.3_eV_of_the_valence_band_top_percent": {"C 2p": 58, "N 2p": 39, "Cl 3p": 2, "the rest": 1}, "shares_within_0.3_eV_of_the_conduction_band_bottom_percent": {"C 2p": 59, "N 2p": 37, "the rest": 4}, "shares_of_the_highest_filled_state_percent": {"C 2p": 62, "N 2p": 35, "Cl 3p": 2, "the rest": 1}, "shares_of_the_lowest_empty_state_percent": {"C 2p": 59, "N 2p": 37, "the rest": 3}}, "structure": {"cell": {"a": 6.631, "b": 7.132, "c": 13.776, "alpha": 78.08, "beta": 76.58, "gamma": 75.14}, "sites": [["C", "2i", 0.0016, 0.0608, 0.1641], ["C", "2i", 0.0098, 0.5508, 0.1734], ["C", "2i", 0.1066, 0.2583, 0.9778], ["C", "2i", 0.1054, 0.7639, 0.981], ["C", "2i", 0.1506, 0.3664, 0.8803], ["C", "2i", 0.2132, 0.0876, 0.1225], ["C", "2i", 0.2187, 0.5748, 0.1327], ["C", "2i", 0.2271, 0.7862, 0.5926], ["C", "2i", 0.2582, 0.8427, 0.489], ["C", "2i", 0.2663, 0.68, 0.0379], ["C", "2i", 0.3671, 0.2733, 0.5221], ["C", "2i", 0.3954, 0.3299, 0.4181], ["C", "2i", 0.4007, 0.7003, 0.6396], ["C", "2i", 0.4615, 0.8146, 0.4285], ["C", "2i", 0.4916, 0.8814, 0.3204], ["H", "2i", 0.0253, 0.5326, 0.752], ["H", "2i", 0.0322, 0.0234, 0.7612], ["H", "2i", 0.0672, 0.8132, 0.6369], ["H", "2i", 0.1252, 0.9119, 0.4518], ["H", "2i", 0.2577, 0.3949, 0.3834], ["H", "2i", 0.3127, 0.3828, 0.8503], ["H", "2i", 0.3431, 0.508, 0.1763], ["H", "2i", 0.3474, 0.118, 0.7216], ["H", "2i", 0.3777, 0.6607, 0.7212], ["H", "2i", 0.426, 0.702, 0.0064], ["H", "2i", 0.478, 0.961, 0.8571], ["N", "2i", 0.1524, 0.868, 0.8867], ["N", "2i", 0.265, 0.1804, 0.0305], ["N", "2i", 0.331, 0.944, 0.2755], ["N", "2i", 0.3731, 0.0165, 0.1766], ["Cl", "2i", 0.1097, 0.3099, 0.5916]], "relaxed_in": "r²SCAN+rVV10", "starting_structure": "a measured one from the Crystallography Open Database"}, "ground_state": {"method": "r²SCAN+rVV10", "program": "our DFT code", "energy_above_hull_meV_per_atom": 283, "magnetic_order": "none"}, "notes_on_the_results": {"notes": ["What a shell has below the lowest energy that is counted, as in the 2s bands of N, O and F, is left out, so its count can be short. That limit may run through a band here, so the marks and centres of H 1s may depend on it."]}, "run_times": {"this_property": ["Our DFT code, r²SCAN+rVV10 single point with density of states (62 atoms, 48 k-points, 360-point k-mesh for the density of states): 2.4 min on 16 vCPUs (AMD EPYC)."]}}